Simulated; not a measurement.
{"formula": "HfPt", "space_group": "Cmcm", "property": "relaxed structure and ground state", "method": {"name": "r²SCAN", "program": "ABINIT 10.8.3", "in_general": "The crystal is relaxed with density functional theory in ABINIT, a plane-wave PAW code, using r²SCAN, a meta-GGA functional, with spin. DFT starts from a learned potential's guess (PET-MAD or PET-OMat) where that lies near the starting structure, and from the starting structure too where the guess goes far. A few collinear magnetic orders are tried wherever a moment survives, and the relaxation keeps the starting symmetry unless such an order lowers it. All this is at 0 K, for perfectly ordered crystals, without zero-point energy, spin–orbit coupling, a Hubbard U or long-range dispersion forces. ABINIT's PAW files are the JTH set, which was made with PBE."}, "structure": {"cell": {"a": 3.379, "b": 10.314, "c": 4.271}, "sites": [["Hf", "4c", 0, 0.142, 0.25], ["Pt", "4c", 0, 0.4068, 0.25]], "relaxed_in": "r²SCAN", "starting_structure": "a calculated one from the Materials Project", "before_relaxation": {"space_group": "Cmcm", "cell": {"a": 3.37, "b": 10.32, "c": 4.263}, "sites": [["Hf", "4c", 0, 0.1423, 0.25], ["Pt", "4c", 0, 0.4069, 0.25]]}}, "values": {"volume_Å3_per_atom": 18.61, "density_g_per_cm3": 16.67, "formation_energy_eV_per_atom": -1.256, "band_gap_eV": 0.0, "magnetic_order": "none"}, "notes_on_the_results": {"notes": ["Relaxed HfPt: space group Cmcm, 4 atoms in the primitive cell, 18.61 Å³ per atom, 16.67 g/cm³", "Neighbours: Hf has 7 Pt (1 at 2.73, 4 at 2.77 and 2 at 2.96 Å) and 6 Hf (2 at 3.38 and 4 at 3.52 Å). Pt has 7 Hf (1 at 2.73, 4 at 2.77 and 2 at 2.96 Å) and 2 Pt at 2.87 Å.", "Formation energy: −1.256 eV per atom, from hcp Hf (space group P6_3/mmc) and fcc Pt (space group Fm-3m).", "Magnetism: no moments. No lower state came from starting with parallel spins.", "Band gap (r²SCAN): none, so it is a metal. The density of states at the Fermi level, averaged over about 0.1 eV, is 0.40 per eV per atom."]}, "run_times": {"this_calculation": ["ABINIT, r²SCAN single point, 3 runs (4 atoms, light settings): from 81 s (72 k-points, spin-polarised) to 2.7 min (320 k-points, spin-polarised) on 16 vCPUs (AMD EPYC), summing to 5.6 min.", "The learned potential PET-OMat, finite-difference Hessian to precondition DFT's relaxation, 2 runs (4 atoms): 12 to 13 s each on 4 vCPUs (AMD EPYC).", "ABINIT, r²SCAN relaxation, 2 runs (4 atoms): 2.6 min (240 k-points, 3 steps) and 7.1 min (1,536 k-points, 2 steps) on 16 vCPUs (AMD EPYC).", "ABINIT, r²SCAN single point with band energies (4 atoms, 576 k-points, bands at 261 k-points): 3.1 min on 16 vCPUs (AMD EPYC).", "Together these used 4.9 vCPU-hours."]}}